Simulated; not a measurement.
{"formula": "Pb2Mn3(HPO4)2(PO4)2", "space_group": "P2_1/c", "property": "orbital make-up of the electronic states", "method": {"name": "r²SCAN+U (U = 1.7 eV on Mn), with Löwdin's projections of the states", "program": "our DFT code", "known_error": "In our tests on eleven compounds of Cr to Ni, VASP's U, which acts on other orbitals than our DFT code's, gave the d states 1 to 9 points more of the valence edge, in one made the lowest empty state another band's, and moved the d states' centre up by up to 0.4 eV and the anion's p down by up to 0.6 in the five where those were compared, while another choice of orbitals often changes a share by 10 to 60% of itself."}, "notes": ["Our DFT code projects the states on free atoms' orbitals, made orthogonal by Löwdin's method, and our own script averages over energy, so counts and shares are approximate.", "A shell's centre is the mean energy of the middle 80% of its filled states, over all its element's atoms, and its marks are the means around their 10% and 90% points. Its count includes its share of the bonds, so a formally empty shell has one too.", "Energies are from the valence-band top, and states are counted down to −12 eV, or −17 for Pb 6s. A shell may have gaps between its marks, so its centre is a mean and needn't be a level. Weight in a distant band can pull a mark far out, and the centre too.", "The U lowers the filled states of the shell that it acts on and raises the empty ones, so these figures depend on its size.", "The shares of the highest filled and the lowest empty state are means over any states that are degenerate with them. Those within 0.3 eV can differ, since a flatter band nearby can outweigh that state.", "The rest of the states lies in shells that aren't named, such as most elements' outer s, or in no orbital, as between the atoms. Most metals' empty p shells aren't projected on, so their neighbours' counts and shares take in part of that weight.", "These states are calculated without spin–orbit coupling, which would split Pb 6p.", "The remaining notes are on the crystal's structure and ground state.", "In our tests on oxides of divalent Mn or Ni, the gap in r²SCAN with a U was mostly too narrow, by up to 1.8 eV.", "With spin–orbit coupling a gap in r²SCAN+U is usually too narrow, so it needn't be nearer the real one than the gap without.", "r²SCAN+U can choose the wrong magnetic order, or give one to a crystal that really has none."], "caution": "Some of these results are doubtful; see the notes after them.", "structure": {"cell": {"a": 7.949, "b": 8.927, "c": 9.6, "beta": 100.9}, "sites": [["Pb", "4e", 0.4085, 0.0253, 0.2532], ["Mn", "2a", 0, 0, 0], ["Mn", "4e", 0.1063, 0.6377, 0.0923], ["H", "4e", 0.3976, 0.1722, 0.9285], ["P", "4e", 0.1414, 0.2051, 0.7314], ["P", "4e", 0.3418, 0.7047, 0.4338], ["O", "4e", 0.0489, 0.181, 0.8566], ["O", "4e", 0.0748, 0.0975, 0.6081], ["O", "4e", 0.1144, 0.1299, 0.1825], ["O", "4e", 0.2499, 0.6073, 0.5283], ["O", "4e", 0.2932, 0.6701, 0.2764], ["O", "4e", 0.317, 0.6307, 0.9706], ["O", "4e", 0.3377, 0.186, 0.7821], ["O", "4e", 0.4604, 0.1654, 0.0347]], "relaxed_in": "r²SCAN+U (U = 1.7 eV on Mn)", "starting_structure": "a measured one from the Crystallography Open Database"}, "values": {"filled_shells": {"Pb 6s": {"electrons_per_atom": 1.9, "centre_eV": -6.18, "lower_mark_eV": -8.7, "upper_mark_eV": -1.9}, "Pb 6p": {"electrons_per_atom": 0.8, "centre_eV": -4.46, "lower_mark_eV": -7.2, "upper_mark_eV": -2.2}, "Mn 3d": {"electrons_per_atom": 5.2, "centre_eV": -2.04, "lower_mark_eV": -4.8, "upper_mark_eV": -0.3}, "H 1s": {"electrons_per_atom": 0.4, "centre_eV": -9.15, "lower_mark_eV": -10.1, "upper_mark_eV": -5.4}, "P 3p": {"electrons_per_atom": 1.1, "centre_eV": -6.2, "lower_mark_eV": -7.9, "upper_mark_eV": -3.7}, "O 2p": {"electrons_per_atom": 5.1, "centre_eV": -4.05, "lower_mark_eV": -7.6, "upper_mark_eV": -1.6}}, "shares_within_0.3_eV_of_the_valence_band_top_percent": {"Mn 3d": 58, "O 2p": 35, "P 3p": 1, "the rest": 5}, "shares_within_0.3_eV_of_the_conduction_band_bottom_percent": {"Pb 6p": 72, "O 2p": 7, "P 3p": 2, "Mn 3d": 2, "the rest": 15}, "shares_of_the_highest_filled_state_percent": {"Mn 3d": 56, "O 2p": 39, "the rest": 4}, "shares_of_the_lowest_empty_state_percent": {"Pb 6p": 71, "O 2p": 6, "P 3p": 2, "Mn 3d": 2, "the rest": 18}}, "ground_state": {"method": "r²SCAN+U", "program": "our DFT code", "energy_above_hull_meV_per_atom": 0, "magnetic_order": "antiferromagnetic"}, "notes_on_the_results": {"notes": ["What a shell has below the lowest energy that is counted, as in the 2s bands of N, O and F, is left out, so its count can be short. That limit may run through a band here, so the marks and centres of H 1s may depend on it.", "The remaining notes are on the crystal's structure and ground state.", "In rougher runs, whose k-points may differ, another magnetic order lies only 2.8 meV per Mn above the one that is given, and has a gap in r²SCAN+U that is about 0.4 eV narrower.", "The ground state's band edges weren't searched for again with spin–orbit coupling, so its gap with that may be too wide."]}, "run_times": {"this_property": ["Our DFT code, r²SCAN+U single point with density of states (54 atoms, 36 k-points, 294-point k-mesh for the density of states, spin-polarised): 9.1 min on 16 vCPUs (AMD EPYC)."]}}